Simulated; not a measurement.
{"formula": "Ag2Mg2F7", "space_group": "Fd-3m", "property": "magnetic ordering temperature, exchange couplings and magnons", "method": {"name": "r²SCAN linear response, with a classical Monte Carlo", "program": "The DFT code and UppASD 6.0.2"}, "notes": ["These values belong to the calculated collinear order, which may well not be the real one, and another order would have others.", "The spins are turned slightly, with all the electrons free to relax, and the energy is mapped on E = −Σ J e·e over pairs of unit vectors, so a positive J favours parallel spins.", "The Curie–Weiss temperature is much rougher than an ordering temperature, and can have the wrong sign where couplings compete.", "A coupling's neighbours are the number of such pairs that an atom of its first site has, on average.", "An element's sites are numbered as they come in the structure.", "The remaining notes are on the crystal's structure and ground state.", "Without a U, r²SCAN can turn an insulating oxide or halide with moments into a metal.", "r²SCAN can give a metal moments that are too large, or that the real one lacks, and can choose the wrong order."], "caution": "Some of these results are doubtful; see the notes after them.", "values": {"curie_temperature_K": 122, "mean_field_temperature_K": 183, "curie_weiss_temperature_K": 183, "model_keeps_the_order": true, "magnon_bandwidth_meV": 259, "spin_wave_stiffness_meV_Å2": 434, "exchange_stiffness_pJ_per_m": 1.3, "mean_spins_with_what_they_induce_μB": {"Ag": 0.5}, "chief_couplings": [{"pair": "Ag–Ag", "distance_Å": 3.63, "neighbours": 6, "J_meV": 7.78}, {"pair": "Ag–Ag", "distance_Å": 6.29, "neighbours": 12, "J_meV": -0.19}, {"pair": "Ag–Ag", "distance_Å": 7.26, "neighbours": 6, "J_meV": 0.43}, {"pair": "Ag–Ag", "distance_Å": 7.26, "neighbours": 6, "J_meV": 0.12}]}, "structure": {"origin_choice": 2, "cell": {"a": 10.264}, "sites": [["Ag", "16c", 0, 0, 0], ["Mg", "16d", 0.5, 0.5, 0.5], ["F", "8a", 0.125, 0.125, 0.125], ["F", "48f", 0.4243, 0.125, 0.125]], "relaxed_in": "r²SCAN", "starting_structure": "a calculated one from the Alexandria database"}, "ground_state": {"method": "r²SCAN", "program": "dft", "energy_above_hull_meV_per_atom": 15, "magnetic_order": "ferromagnetic"}, "notes_on_the_results": {"notes": ["An oxide or a halide without a gap is often a false metal, whose couplings can be far from the real crystal's.", "In this calculation it is a metal. The moment on F1 (0.19 μB) counts as induced, and not as a spin. Induced moments are by Hirshfeld's partitioning. Divalent silver is like divalent copper, for which KCuF₃ came out over four times too warm, and it has hardly been tested here.", "All of one atom's couplings add up to: Ag +47.2 meV. The model fades them out between 12 and 24 Å, and each sum is of the faded ones, though the chief couplings are given whole.", "In the model this order is stable against every small turn, so no spiral, canting or other order lies lower.", "Moments this small change their size as they turn, which the model leaves out, so the temperatures may be wrong by a factor of two or more.", "The magnons are from linear spin-wave theory without anisotropy. The higher magnons would be broadened by the electrons' spin flips. The model holds these small moments at a fixed size, so its magnons may be far off.", "The response is on a k-mesh of 343 points, with a smearing of 0.1 eV.", "A metal's distant couplings converge slowly. In our test on 142 metals of up to 16 atoms, by the force theorem, a k-mesh 1.5 times as fine, with the couplings faded out by 36 Å, changed the mean-field temperature by a median 1%. It changed those stiffnesses and magnon speeds that we would give as values by a median 3%, and one in ten by over 14%, and it reversed the order's stability against small turns in 9 of the metals.", "The remaining notes are on the crystal's structure and ground state.", "The Ag ions lie on a symmetry axis and, by a rough count from the net moment, may have their d level partly filled, and no run started from a Jahn–Teller distortion that alternates from ion to ion. So r²SCAN could have missed a gap that needs such a distortion, or an order of the orbitals or charges.", "The ground state's Fermi level lies below a gap of about 3.1 eV, with 2 holes between them for every 22 atoms."]}, "run_times": {"this_property": ["r²SCAN single point (22 atoms, 4×4×4 k-mesh, spin-polarised, light settings): 11 s on 4 vCPUs (Intel Xeon Platinum 8488C).", "r²SCAN single point with exchange couplings (22 atoms, 7×7×7 k-mesh, spin-polarised): 16 min on 4 vCPUs (Intel Xeon).", "UppASD, classical Heisenberg Monte Carlo temperature scan with the model's ground state and spin waves (4 spins and 1,684 couplings per cell, supercells of some thousands of spins): 3.7 min on 2 vCPUs (AMD EPYC).", "Together these used 72 vCPU-minutes."]}}